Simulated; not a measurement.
{"formula": "Fe2RhIr6", "space_group": "P-1", "property": "magnetic ground state among collinear orders", "method": {"name": "r²SCAN", "program": "dft", "known_error": "On metals of V to Ni other than oxides and halides in our tests, it told rightly whether a magnet has a net moment or is an antiferromagnet in 82 of 96, made strong magnets' net moments 14% too large on average, and gave moments to 13 of 22 that have no magnetic order. Its competing phases and elements may have used any of our builds. Put on one zero, their energies agreed within 0.13 meV per atom in nine of ten, but about one magnetic run in fifty ended in another state."}, "notes": ["The moments are spins alone, and a site's is that within a sphere whose radius is about 0.4 of its atom's shortest bond.", "A label such as Ir1 counts that element's sites, in the structure's order.", "The values with spin–orbit coupling rest on a further run, with no atom moved and the spins started along c. All the others leave it out.", "r²SCAN puts the magnetic metals Cr, Fe and Co too low in energy beside many of their compounds, so one that has been made can seem unstable, most of all where that element is among its competing phases.", "Plain r²SCAN's moments in the antiferromagnetic metals that we tested were about right where the measured ones are large, but 1 to 2 μB too high where those are about 2 μB or less. Plain r²SCAN also gives moments, small or large, to many metals that have no magnetic order."], "caution": "Some of these results are doubtful; see the notes after them.", "structure": {"cell": {"a": 4.665, "b": 4.682, "c": 6.732, "alpha": 83.37, "beta": 76.52, "gamma": 59.94}, "sites": [["Fe", "2i", 0.4475, 0.6636, 0.6641], ["Rh", "1a", 0, 0, 0], ["Ir", "2i", 0.1128, 0.337, 0.6644], ["Ir", "2i", 0.2222, 0.9999, 0.3363], ["Ir", "2i", 0.3353, 0.3342, 0.9947]], "relaxed_in": "r²SCAN", "starting_structure": "a calculated one from the Alexandria database"}, "values": {"magnetic_order": "antiferromagnetic", "kind_of_order_is_decided_in_this_method": true, "net_moment_μB_per_formula_unit": 0.0, "site_moments_μB": {"Fe": [3.1, -3.1], "Ir1": [0.04, -0.04], "Ir3": [0.05, -0.05]}, "with_spin_orbit": {"sizes_of_spin_moments_μB": {"Fe": 3.09}}, "without_it_on_the_same_k_points": {"sizes_of_spin_moments_μB": {"Fe": 3.1}}, "list_of_orders": [{"order": "the ground state's order (spins opposed in none of the Fe–Fe pairs at 2.63 Å, none at 3.78 Å, none at 4.62 Å, none at 4.64 Å and 1/7 at 4.67 Å)", "energy_meV_per_magnetic_atom": -32}, {"order": "parallel spins", "energy_meV_per_magnetic_atom": 0}, {"order": "spins opposed in all of the Fe–Fe pairs at 2.63 Å, all at 3.78 Å, all at 4.62 Å, all at 4.64 Å and none at 4.67 Å", "energy_meV_per_magnetic_atom": 4.9}, {"order": "spins opposed in none of the Fe–Fe pairs at 2.63 Å, all at 3.78 Å, none at 4.62 Å, all at 4.64 Å and 4/7 at 4.67 Å", "energy_meV_per_magnetic_atom": 10.4}]}, "ground_state": {"method": "r²SCAN", "program": "dft", "energy_above_hull_meV_per_atom": 63}, "notes_on_the_results": {"notes": ["By their coarse meshes of k-points, the list's energies can be several meV off.", "Spins are parallel out to 4.62 Å, and opposed in 1/8 of the Fe–Fe pairs at 4.67 Å and in all at 5.40 Å. The spins form (001) layers 2.1 to 4.4 Å apart, two up and two down.", "This is the lowest state found from 17 collinear starts. The list's distances and energies, per Fe, are from rougher runs with fewer k-points, on the structure relaxed from parallel spins. With the two compared states relaxed and with the full k-points, this state lies 35 meV per Fe below parallel spins. The list leaves out further states, from +19.5 up."]}}